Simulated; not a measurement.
{"case": "C in place of Ge at the interface of NiGe(101) on Ge(111)", "method": "The results below are calculated by density functional theory, and not measured. Each follows the name of its functional. The learned potential PET-MAD relaxed 269 starting structures. From its lowest and undistorted sites, r²SCAN in our DFT code (PAW, 500 eV, Gaussian smearing of 0.1 eV) relaxed 27 to 0.02 eV/Å on a shifted 3×3 k-mesh, and gave the listed sites' values on 6×5. The slab has a dipole correction. Its two ends are held, at the distance that PET-MAD's relaxation or else the clean cell gave, unless r²SCAN's stress across it was over 0.3 GPa and so reset that. HSE06, also in our DFT code, ran on the whole cell at r²SCAN's structures. Its value is its difference from r²SCAN on 2×2, added to r²SCAN's. Taking that on 2×2 with another shift instead moves the energies and shifts that are given by up to 0.09 eV. For 6 of HSE06's sites our DFT code warned that a state with a gap or unpaired electrons might lie lower, which wasn't pursued. Band edges are the bulk crystal's in the same functional, placed in the cell by the potential at its atoms. For the lower density, only each region's lowest site, and any undistorted rival of a distorted one, were relaxed again by r²SCAN in a wider cell, with spin where they had it and values on 3×3. The meshes leave a change of under about 0.03 eV between the densities unresolved. A site has spin only where a moment is given. Nothing has spin–orbit coupling.", "check_against_measurements": "This method failed its check against measurements: r²SCAN missed 14 segregation and partition energies at silicides and germanides by 0.46 eV (root mean square), against 0.28 eV for guessing zero, though nearly all of those rest on one study each and about half weren't at equilibrium. Its shifts at the lowest site missed 22 measured changes in the effective barrier, mostly at unknown densities of dopant, by 0.26 eV, against 0.29 eV for guessing no change, and had the right sign for only 11 of the 15 that were 0.1 eV or more. No measurement tested the segregation energy from the semiconductor's interior, which site is lowest, the barriers themselves, or any value in HSE06 or at the lower density.", "numerical_checks": "In 24 cases at contacts, r²SCAN single points in VASP came within 0.08 eV of our DFT code's for one segregation energy each and any shift, and a finer k-mesh moved those by up to 0.04 eV. A longer search found no lower site for that energy but for a form of Se in Si that only a dense sheet can take. A slab thinner by a fifth moved four dopants' energies at one contact by up to 0.07 eV from the semiconductor's interior and 0.13 eV from the metal's.", "limits": "This is one ordered interface at 0 K, with one dopant atom in each cell. It has no steps, dislocations, vacancies, clusters or second phases, which can dominate a real sample, and nothing tests whether so much of the dopant would dissolve.", "interface": "Calculated figures here are r²SCAN's, unless another method is named. NiGe (MnP type, space group Pnma, with a = 5.31, b = 3.45 and c = 5.80 Å before straining) is laid with its (101) face on Ge(111), and its [1 0 −1] direction along the semiconductor's [1 0 −1]. The semiconductor has r²SCAN's own lattice, and the contact is strained to fit it, by +2.0% along that direction and +0.7% across it. That leaves it under a mean tension of 2.8 GPa, which a relaxed film lacks. That stress lowers a dopant's energy inside the contact by about 0.09 eV for each 5 Å³ that it adds, and does the opposite for one that shrinks the crystal. This orientation was picked because it fits a small cell, and needn't be the one in which a real film grows. The Ge ends in a plane of 4 Ge. The next plane has 4 Ge, and the one over it 4 Ni and 2 Ge. At the interface, 3 Ge lie off the contact's own sites, and are counted with it. The bonds from the semiconductor to the contact, up to 1.2 times the sum of the covalent radii, are 4 Ge–Ge of 2.43 to 2.53 Å. The slab has 30 Å of the semiconductor under 16 Å of the contact. The contact's far face is held on the strained crystal's sites, and is bare. Hydrogen closes every bond of the semiconductor's far face. The learned potential PET-MAD searched over where each crystal ends and how the two lie, with single atoms of Ni and Ge added or removed, and r²SCAN relaxed 10 of its lowest structures. The lowest of those was taken. Short anneals with that potential then found no lower arrangement of the same atoms, and in r²SCAN another is only 0.17 eV higher. The search may have missed a lower structure, and kept only abrupt ones, so any mixing or further reaction of the two crystals is left out. The structure wasn't compared with a measured one.", "definitions": "The segregation energy is that of the cell with C on the lowest site found at the interface, less that with it on the lowest found in one side's interior, both in place of Ge. It is negative where the dopant prefers the interface, which reaches from about 4.8 Å under the boundary to 3.7 Å over it. The boundary is the height at which Ge, below, meets NiGe. The energies in sites count from that lowest site at the interface. Every cell is neutral and has one dopant, so in an interior too the dopants form a sheet. Its carriers can pass to the other side, 1 to 2 nm away, so that reference isn't a bulk crystal's at a set Fermi level. The shift is the doped cell's barrier for electrons less the clean cell's, from the electrostatic potential at the deep atoms of each side, so that it includes any band bending in the first 1 to 2 nm. The barrier for holes changes by as much the other way. A barrier lies between the Fermi level and a band edge of bulk Ge, and is negative where the Fermi level is in that band. C was also tried in place of Ni or as an interstitial, with DFT only where the potential put that near the lowest. Sites that replace different atoms are compared at the chemical potentials that the crystals Ge and NiGe set.", "warnings": ["HSE06 had a coarse k-mesh here, on which other contacts' shifts were up to about 0.1 eV off.", "Some of these results are doubtful; see the notes after them."], "dopant_density_in_1e14_per_cm2": 1.79, "segregation_energy_eV": {"from the interior of Ge": {"r2SCAN": -0.58, "HSE06": -0.42}, "from the interior of NiGe": {"r2SCAN": -0.69, "HSE06": -1.1}}, "electron_barrier_shift_eV": {"r2SCAN": 0.1, "HSE06": 0.13}, "lowest_site_at_the_interface": {"relaxed_in": "r2SCAN", "place": "the first atomic layer of NiGe", "sort": "in place of Ge", "height_over_the_boundary_A": 1.1, "neighbours": "1 Ni at 1.87 Å and 2 Ge at 1.97 Å", "replaces_atom": 87}, "partition_energy_eV": {"inside NiGe less inside Ge": {"r2SCAN": 0.11, "HSE06": 0.68}}, "barriers_eV": {"r2SCAN": {"clean": {"for electrons": 0.25, "for holes": 0.11}, "doped": {"for electrons": 0.35, "for holes": 0.01}}, "HSE06": {"clean": {"for electrons": 0.46, "for holes": 0.29}, "doped": {"for electrons": 0.59, "for holes": 0.16}}}, "at_a_lower_density_in_r2SCAN": {"dopant_density_in_1e14_per_cm2": 0.9, "segregation_energy_eV": {"from the interior of Ge": -0.42, "from the interior of NiGe": -0.56}, "electron_barrier_shift_eV": 0.06, "neighbours_at_the_interface": "1 Ni at 1.87 Å and 2 Ge at 1.98 Å"}, "over_all_sorts_of_site_in_r2SCAN": {"lowest_sort": {"at the interface": "as an interstitial", "inside Ge": "in place of Ge", "inside NiGe": "in place of Ge"}, "segregation_energy_eV": {"from the interior of Ge": -0.89, "from the interior of NiGe": -1.0}, "electron_barrier_shift_eV": 0.05}, "sites": [{"relaxed_in": "r2SCAN", "place": "the interior of Ge", "sort": "in place of Ge", "height_over_the_boundary_A": -15.1, "neighbours": "4 Ge at 2.08 to 2.13 Å", "replaces_atom": 33, "counts_as_the_interface": false, "energy_eV": {"r2SCAN": 0.58, "HSE06": 0.42}}, {"relaxed_in": "r2SCAN", "place": "the sixth atomic layer of Ge", "sort": "in place of Ge", "height_over_the_boundary_A": -8.6, "neighbours": "4 Ge at 2.08 to 2.13 Å", "replaces_atom": 49, "counts_as_the_interface": false, "energy_eV": {"r2SCAN": 0.52}}, {"relaxed_in": "r2SCAN", "place": "the third atomic layer of Ge", "sort": "in place of Ge", "height_over_the_boundary_A": -4.6, "neighbours": "4 Ge at 2.05 to 2.12 Å", "replaces_atom": 52, "counts_as_the_interface": true, "energy_eV": {"r2SCAN": 0.34, "HSE06": 0.17}, "electron_barrier_shift_eV": {"r2SCAN": -0.02, "HSE06": -0.02}}, {"relaxed_in": "r2SCAN", "place": "the second atomic layer of Ge", "sort": "in place of Ge", "height_over_the_boundary_A": -2.1, "neighbours": "4 Ge at 2.04 to 2.13 Å", "replaces_atom": 80, "counts_as_the_interface": true, "energy_eV": {"r2SCAN": 0.31}, "electron_barrier_shift_eV": {"r2SCAN": 0.05}}, {"relaxed_in": "r2SCAN", "place": "the first atomic layer of Ge", "sort": "in place of Ge", "height_over_the_boundary_A": -1.3, "neighbours": "4 Ge at 2.02 to 2.13 Å", "replaces_atom": 112, "counts_as_the_interface": true, "energy_eV": {"r2SCAN": 0.16}, "electron_barrier_shift_eV": {"r2SCAN": -0.06}}, {"relaxed_in": "r2SCAN", "place": "the first atomic layer of NiGe", "sort": "in place of Ge", "height_over_the_boundary_A": 1.1, "neighbours": "1 Ni at 1.87 Å and 2 Ge at 1.97 Å", "replaces_atom": 87, "counts_as_the_interface": true, "energy_eV": {"r2SCAN": 0.0, "HSE06": 0.0}, "electron_barrier_shift_eV": {"r2SCAN": 0.1, "HSE06": 0.13}}, {"relaxed_in": "r2SCAN", "place": "the first atomic layer of NiGe", "sort": "in place of Ge", "height_over_the_boundary_A": 1.3, "neighbours": "1 Ni at 1.96 Å and 3 Ge at 2.00 to 2.04 Å", "replaces_atom": 85, "moved_off_that_site_A": 1.0, "counts_as_the_interface": true, "energy_eV": {"r2SCAN": 0.06, "HSE06": 0.04}, "electron_barrier_shift_eV": {"r2SCAN": 0.08, "HSE06": 0.09}}, {"relaxed_in": "r2SCAN", "place": "the interface", "sort": "as an interstitial", "height_over_the_boundary_A": 1.7, "neighbours": "3 Ge at 1.96 to 2.03 Å and 1 Ni at 2.00 Å", "counts_as_the_interface": true, "energy_eV": {"r2SCAN": -0.24}, "electron_barrier_shift_eV": {"r2SCAN": 0.05}}, {"relaxed_in": "r2SCAN", "place": "the interface", "sort": "as an interstitial", "height_over_the_boundary_A": 1.7, "neighbours": "4 Ge at 1.96 to 2.32 Å and 1 Ni at 1.99 Å", "counts_as_the_interface": true, "energy_eV": {"r2SCAN": -0.31, "HSE06": -0.46}, "electron_barrier_shift_eV": {"r2SCAN": 0.05, "HSE06": 0.09}}, {"relaxed_in": "r2SCAN", "place": "the interior of NiGe", "sort": "in place of Ge", "height_over_the_boundary_A": 8.3, "neighbours": "5 Ni at 1.90 to 2.04 Å", "replaces_atom": 116, "moved_off_that_site_A": 0.5, "counts_as_the_interface": false, "energy_eV": {"r2SCAN": 0.69, "HSE06": 1.1}}, {"relaxed_in": "r2SCAN", "place": "the interior of NiGe", "sort": "in place of Ge", "height_over_the_boundary_A": 9.2, "neighbours": "5 Ni at 1.90 to 2.04 Å", "replaces_atom": 115, "counts_as_the_interface": false, "energy_eV": {"r2SCAN": 1.0}}], "change_in_an_electrons_potential_energy": {"about": "In r²SCAN, with the dopant on that lowest site: the median over the other atoms in slices of 4 Å, against the deep atoms of Ge.", "height_over_the_boundary_A": [-30, -26, -21, -18, -15, -10, -6, -2, 2, 6, 10, 14, 17], "eV": [0.0, 0.0, 0.0, 0.0, 0.0, 0.01, 0.03, 0.05, -0.05, -0.08, -0.09, -0.1, -0.1]}, "structures": {"about": "Cartesian positions in Å, both relaxed in r²SCAN. The doped one has the lowest site at the interface, and began from PET-MAD's relaxed structure. Atoms count from 1.", "cell": [[0.0, 6.9508, 0.0], [-8.0261, 0.0, 0.0], [0.0, 0.0, 62.732]], "boundary_z": 39.51, "held_atoms": [1, 2, 7, 8, 13, 14, 19, 20, 25, 26, 27, 28, 125, 126, 127, 128, 129, 130, 131, 132, 145, 146, 147, 148, 149, 150, 151, 152], "clean": ["Ge -0.006 2.322 8.041", "Ge -6.026 3.480 8.822", "Ge -6.026 3.482 11.270", "Ge -4.020 4.640 12.090", "Ge -4.020 4.641 14.545", "Ge -2.014 5.799 15.365", "Ge -2.013 5.797 8.042", "Ge -0.006 0.005 8.822", "Ge -0.007 0.007 11.270", "Ge -6.026 1.164 12.090", "Ge -6.027 1.165 14.545", "Ge -4.020 2.323 15.365", "Ge -4.019 2.322 8.041", "Ge -2.013 3.480 8.822", "Ge -2.013 3.482 11.270", "Ge -0.007 4.640 12.090", "Ge -0.007 4.641 14.545", "Ge -6.027 5.799 15.365", "Ge -6.026 5.797 8.043", "Ge -4.019 0.005 8.822", "Ge -4.020 0.007 11.270", "Ge -2.013 1.164 12.090", "Ge -2.014 1.165 14.545", "Ge -0.007 2.323 15.365", "H -0.006 2.323 6.500", "H -2.013 5.798 6.501", "H -4.019 2.323 6.500", "H -6.025 5.798 6.502", "Ge -2.014 5.800 17.823", "Ge -0.008 0.007 18.643", "Ge -0.009 0.008 21.101", "Ge -6.028 1.166 21.921", "Ge -6.029 1.167 24.379", "Ge -4.024 2.325 25.202", "Ge -4.026 2.326 27.661", "Ge -2.019 3.484 28.479", "Ge -2.022 3.485 30.938", "Ge -0.024 4.648 31.765", "Ge -0.035 4.649 34.227", "Ge -6.049 5.809 35.017", "Ge -4.021 2.324 17.822", "Ge -2.015 3.482 18.642", "Ge -2.015 3.483 21.100", "Ge -0.008 4.640 21.918", "Ge -0.008 4.641 24.375", "Ge -6.029 5.799 25.196", "Ge -6.030 5.801 27.653", "Ge -4.020 6.952 28.466", "Ge -4.017 6.949 30.920", "Ge -2.023 1.163 31.747", "Ge -2.025 1.165 34.204", "Ge -8.017 2.300 34.956", "Ge -6.027 5.800 17.823", "Ge -4.021 0.007 18.643", "Ge -4.021 0.008 21.102", "Ge -2.015 1.166 21.922", "Ge -2.016 1.168 24.381", "Ge -0.009 2.325 25.202", "Ge -0.009 2.327 27.662", "Ge -6.031 3.489 28.486", "Ge -6.033 3.493 30.948", "Ge -4.021 4.641 31.777", "Ge -4.027 4.644 34.248", "Ge -2.035 5.823 35.089", "Ge -0.008 2.324 17.822", "Ge -6.027 3.482 18.642", "Ge -6.027 3.483 21.099", "Ge -4.021 4.640 21.920", "Ge -4.022 4.642 24.378", "Ge -2.013 5.799 25.195", "Ge -2.012 5.799 27.651", "Ge -0.009 0.008 28.477", "Ge -0.008 0.012 30.936", "Ge -6.013 1.166 31.733", "Ge -6.000 1.164 34.180", "Ge -4.014 2.322 35.071", "Ge -6.078 5.811 37.467", "Ge -4.112 6.954 38.382", "Ge -7.964 0.063 40.927", "Ge -7.977 2.307 37.386", "Ge -6.030 3.505 38.293", "Ge -6.641 3.555 40.667", "Ge -2.027 5.845 37.581", "Ge -8.029 0.047 38.395", "Ge -4.671 0.061 40.806", "Ge -4.017 2.326 37.555", "Ge -1.082 3.547 40.487", "Ni -2.275 0.048 42.205", "Ni -6.304 1.597 42.041", "Ni -5.006 1.842 44.483", "Ni -0.967 0.069 44.593", "Ge -3.334 0.061 44.388", "Ge -0.701 1.762 42.848", "Ge -3.906 1.905 42.314", "Ge -6.565 0.069 43.839", "Ni -6.703 0.063 46.106", "Ni -2.711 1.747 46.065", "Ge -5.125 1.802 46.818", "Ge -0.359 1.810 46.152", "Ni -2.264 3.545 42.375", "Ni -6.302 5.488 42.055", "Ni -5.013 5.233 44.486", "Ni -0.892 3.533 44.528", "Ge -3.278 3.539 44.563", "Ge -0.687 5.313 42.870", "Ge -3.919 5.167 42.320", "Ge -6.562 3.535 43.627", "Ni -6.707 3.538 46.000", "Ni -2.712 5.328 46.067", "Ge -5.127 5.274 46.819", "Ge -0.361 5.267 46.146", "Ge -1.939 3.469 38.216", "Ni -1.386 1.806 48.410", "Ni -5.403 0.063 48.461", "Ge -7.751 0.062 48.330", "Ge -2.991 0.062 47.696", "Ni -3.100 0.062 49.995", "Ni -7.123 1.804 49.917", "Ni -5.828 1.801 52.296", "Ni -1.772 0.061 52.331", "Ge -4.134 0.062 52.246", "Ge -1.509 1.803 50.728", "Ge -4.775 1.804 50.064", "Ge -7.402 0.062 51.544", "Ni -7.453 0.061 53.860", "Ni -3.458 1.799 53.819", "Ni -2.141 1.799 56.191", "Ni -6.135 0.061 56.232", "Ge -0.462 0.061 56.109", "Ge -5.868 1.799 54.613", "Ge -1.105 1.799 53.941", "Ge -3.726 0.061 55.438", "Ni -1.385 5.270 48.410", "Ni -5.388 3.538 48.443", "Ge -7.731 3.538 48.306", "Ge -2.971 3.538 47.657", "Ni -3.096 3.537 49.983", "Ni -7.122 5.270 49.917", "Ni -5.828 5.273 52.295", "Ni -1.773 3.537 52.336", "Ge -4.132 3.537 52.239", "Ge -1.509 5.271 50.727", "Ge -4.775 5.271 50.064", "Ge -7.409 3.537 51.545", "Ni -7.453 3.537 53.860", "Ni -3.458 5.274 53.819", "Ni -2.141 5.274 56.191", "Ni -6.135 3.537 56.232", "Ge -0.462 3.537 56.109", "Ge -5.868 5.274 54.613", "Ge -1.105 5.274 53.941", "Ge -3.726 3.537 55.438"], "doped": ["Ge -0.006 2.322 8.308", "Ge -6.026 3.480 9.089", "Ge -6.030 3.484 11.538", "Ge -4.024 4.642 12.359", "Ge -4.027 4.644 14.816", "Ge -2.021 5.802 15.637", "Ge -2.013 5.797 8.309", "Ge -0.006 0.005 9.089", "Ge -0.010 0.009 11.538", "Ge -6.030 1.166 12.359", "Ge -6.034 1.169 14.816", "Ge -4.028 2.326 15.637", "Ge -4.019 2.322 8.308", "Ge -2.012 3.480 9.089", "Ge -2.016 3.484 11.538", "Ge -0.010 4.642 12.359", "Ge -0.014 4.644 14.816", "Ge -6.034 5.802 15.637", "Ge -6.026 5.797 8.309", "Ge -4.019 0.005 9.089", "Ge -4.023 0.009 11.538", "Ge -2.017 1.166 12.360", "Ge -2.020 1.169 14.816", "Ge -0.015 2.327 15.637", "H -0.006 2.323 6.767", "H -2.013 5.798 6.768", "H -4.019 2.323 6.767", "H -6.025 5.798 6.768", "Ge -2.025 5.804 18.095", "Ge -0.019 0.011 18.916", "Ge -0.022 0.014 21.374", "Ge -6.042 1.171 22.195", "Ge -6.046 1.174 24.652", "Ge -4.041 2.331 25.475", "Ge -4.046 2.332 27.932", "Ge -2.039 3.486 28.750", "Ge -2.045 3.483 31.206", "Ge -0.050 4.658 32.017", "Ge -0.066 4.661 34.466", "Ge -6.071 5.808 35.233", "Ge -4.031 2.329 18.095", "Ge -2.025 3.487 18.917", "Ge -2.029 3.489 21.376", "Ge -0.022 4.647 22.195", "Ge -0.025 4.649 24.653", "Ge -6.048 5.808 25.476", "Ge -6.052 5.811 27.935", "Ge -4.042 6.963 28.749", "Ge -4.043 6.959 31.204", "Ge -2.056 1.168 32.045", "Ge -2.067 1.164 34.511", "Ge -8.061 2.322 35.208", "Ge -6.038 5.804 18.095", "Ge -4.031 0.011 18.917", "Ge -4.035 0.014 21.375", "Ge -2.029 1.171 22.197", "Ge -2.032 1.174 24.657", "Ge -0.025 2.332 25.475", "Ge -0.028 2.336 27.933", "Ge -6.050 3.496 28.758", "Ge -6.053 3.502 31.218", "Ge -4.038 4.645 32.040", "Ge -4.039 4.646 34.505", "Ge -2.056 5.803 35.382", "Ge -0.018 2.329 18.096", "Ge -6.038 3.487 18.917", "Ge -6.041 3.490 21.376", "Ge -4.035 4.648 22.199", "Ge -4.038 4.651 24.659", "Ge -2.029 5.808 25.480", "Ge -2.030 5.809 27.940", "Ge -0.026 0.025 28.768", "Ge -0.026 0.034 31.233", "Ge -6.024 1.189 32.041", "Ge -6.004 1.199 34.502", "Ge -4.013 2.368 35.436", "Ge -6.094 5.794 37.658", "Ge -4.132 6.959 38.548", "Ge -7.958 0.066 41.005", "Ge -8.023 2.331 37.621", "Ge -6.088 3.503 38.535", "Ge -7.133 3.560 40.769", "Ge -2.042 5.787 37.883", "Ge -8.041 0.055 38.528", "Ge -4.838 0.046 40.884", "Ge -3.955 2.396 37.965", "C -1.076 3.536 40.638", "Ni -2.315 0.057 42.265", "Ni -6.362 1.634 42.106", "Ni -5.008 1.865 44.478", "Ni -1.005 0.061 44.630", "Ge -3.373 0.059 44.394", "Ge -0.736 1.751 42.858", "Ge -3.917 1.918 42.280", "Ge -6.571 0.064 43.864", "Ni -6.723 0.063 46.126", "Ni -2.728 1.759 46.052", "Ge -5.132 1.806 46.814", "Ge -0.380 1.815 46.150", "Ni -2.170 3.538 42.150", "Ni -6.369 5.435 42.125", "Ni -5.012 5.202 44.480", "Ni -0.909 3.537 44.508", "Ge -3.258 3.535 44.477", "Ge -0.736 5.322 42.857", "Ge -3.922 5.144 42.287", "Ge -6.590 3.531 43.638", "Ni -6.720 3.536 46.009", "Ni -2.728 5.314 46.053", "Ge -5.134 5.268 46.816", "Ge -0.379 5.259 46.150", "Ge -1.813 3.483 38.810", "Ni -1.402 1.804 48.412", "Ni -5.412 0.063 48.457", "Ge -7.765 0.061 48.342", "Ge -3.001 0.060 47.681", "Ni -3.101 0.062 49.986", "Ni -7.127 1.804 49.919", "Ni -5.829 1.799 52.295", "Ni -1.775 0.061 52.332", "Ge -4.135 0.061 52.243", "Ge -1.514 1.803 50.729", "Ge -4.780 1.803 50.061", "Ge -7.407 0.061 51.544", "Ni -7.453 0.061 53.860", "Ni -3.458 1.799 53.819", "Ni -2.141 1.799 56.191", "Ni -6.135 0.061 56.232", "Ge -0.462 0.061 56.109", "Ge -5.868 1.799 54.613", "Ge -1.105 1.799 53.941", "Ge -3.726 0.061 55.438", "Ni -1.400 5.268 48.412", "Ni -5.404 3.536 48.447", "Ge -7.745 3.536 48.305", "Ge -2.988 3.537 47.654", "Ni -3.100 3.537 49.981", "Ni -7.127 5.269 49.919", "Ni -5.829 5.274 52.295", "Ni -1.777 3.537 52.335", "Ge -4.134 3.537 52.237", "Ge -1.514 5.271 50.728", "Ge -4.779 5.271 50.060", "Ge -7.410 3.536 51.547", "Ni -7.453 3.537 53.860", "Ni -3.458 5.274 53.819", "Ni -2.141 5.274 56.191", "Ni -6.135 3.537 56.232", "Ge -0.462 3.537 56.109", "Ge -5.868 5.274 54.613", "Ge -1.105 5.274 53.941", "Ge -3.726 3.537 55.438"]}, "notes_on_the_results": {"warnings": ["At the interface r²SCAN puts C 0.31 eV lower as an interstitial, so the main values aren't those of its lowest site.", "In r²SCAN the Fermi level of the doped cell lies at or past a band edge of Ge. Carriers then limit the shift, which depends on the method's gap and the slab's thickness.", "In r²SCAN the segregation energy from Ge changes by +0.16 eV at the lower density, so the main value isn't a lone dopant's."]}, "run_times": ["r²SCAN relaxation in our DFT code, 32 runs (152 to 153 atoms): 515 to 1,040 s each on 16 vCPUs (AMD EPYC).", "search of the dopant's sites with the learned potential PET-MAD (152 atoms): 658 s on 16 vCPUs (AMD EPYC).", "r²SCAN single point in our DFT code, 16 runs (2 to 153 atoms): 5 to 220 s each on 16 vCPUs (AMD EPYC).", "r²SCAN single point in our DFT code, 20 runs (152 to 304 atoms): 228 to 507 s each on 32 vCPUs (AMD EPYC).", "HSE06 single point in our DFT code, 14 runs (152 to 153 atoms): 239 to 602 s each on 32 vCPUs (AMD EPYC).", "HSE06 single point in our DFT code (2 atoms): 7 s on 16 vCPUs (AMD EPYC).", "r²SCAN relaxation in our DFT code, 5 runs (304 atoms): 636 to 1,019 s each on 32 vCPUs (AMD EPYC).", "r²SCAN band edges of a bulk crystal in our DFT code, 2 runs (2 atoms): 6 to 7 s each on 16 vCPUs (AMD EPYC).", "HSE06 band edges of a bulk crystal in our DFT code (2 atoms): 9 s on 16 vCPUs (AMD EPYC)."]}